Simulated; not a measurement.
{"formula": "ScMgPt5Si2", "space_group": "P4/mmm", "property": "optical response and colour of a metal", "method": {"name": "r²SCAN", "program": "dft", "known_error": "In our tests on 21 metals, its reflectance near 633 nm missed the measured one by 4 percentage points in the median, but by 19 to 28 in copper, TiN and AuAl₂, and in an earlier test by 38 in VN."}, "notes": ["The spectrum is that of independent particles, without local fields or spin–orbit coupling. The free electrons' damping isn't calculated, but taken as 0.1 eV. The transitions between bands are smeared by 0.1 eV, and their lifetimes, which would smooth peaks and dips, are left out.", "A reflectance is a flat surface's at normal incidence, and the colour is that of its mirror reflection in daylight. They and ε are means over polarisations. The film is free-standing and has that mean ε, and the sunlight is AM1.5G. The sphere is far smaller than the wavelength, and a value for a range is a mean over photon energy.", "The lowest plasmon is taken as the first energy at which ε₁ rises through zero with an ε₂ under 2, or under 5 if that zero is sharp. The strongest peak of energy loss can lie far higher. Over 8 eV ε₁ often grazes zero, so the plasmon can be many eV wide, and another zero could have counted. Its energy hasn't been tested against measurement."], "structure": {"cell": {"a": 4.015, "c": 8.793}, "sites": [["Sc", "1a", 0, 0, 0], ["Mg", "1b", 0, 0, 0.5], ["Pt", "1d", 0.5, 0.5, 0.5], ["Pt", "4i", 0, 0.5, 0.2696], ["Si", "2h", 0.5, 0.5, 0.1297]], "relaxed_in": "r²SCAN", "starting_structure": "a calculated one from the Alexandria database"}, "values": {"unscreened_plasma_energy_of_free_electrons_eV": 3.45, "least_unscreened_plasma_energy_over_polarisations_eV": 3.3, "polarisation_of_plasmon_and_onset": "none, as they are those of the mean ε", "lowest_plasmon_eV": 17.42, "interband_onset_eV": null, "reflectance_percent": {"450 nm": 53, "550 nm": 64, "633 nm": 70, "650 nm": 70}, "permittivity_at_633_nm": {"ε1": -15, "ε2": 28}, "interband_ε2": {"0.5 eV": 54, "0.75 eV": 55, "1 eV": 45, "1.25 eV": 45, "1.5 eV": 43, "2 eV": 26, "3 eV": 12, "5 eV": 6.8}, "plasmonic_quality_−ε1/ε2_at_633_nm": 0.52, "colour_CIELAB": {"L*": 84, "a*": 1, "b*": 10, "C*": 10}, "sunlight_absorbed_by_an_opaque_piece_percent": 37, "daylight_through_a_10_nm_film_percent": 22, "width_of_hyperbolic_range_eV": 0.0, "absorption_of_a_small_sphere_in_water_um2_per_um3": {"400 to 700 nm": 17, "700 to 1350 nm": 3.2}, "mean_interband_ε2_from_800_to_2500_nm": 49}, "ground_state": {"method": "r²SCAN", "program": "dft", "energy_above_hull_meV_per_atom": 76, "magnetic_order": "none"}, "notes_on_the_results": {"notes": ["The free electrons' plasma energy is 3.45 eV (3.5 across c and 3.3 along c). The mean ε₁ first rises through zero at 0.41 eV, but with an ε₂ of 67 that is too damped to count as a plasmon. The lowest zero that is sharp, or has little loss, is the plasmon at 17.42 eV.", "Up to 8 eV, the mean ε₂ of the transitions between bands has a local peak of 61 at 0.6 eV. It is already over 1 at 0.3 eV, the lowest energy that is looked at, so no onset is given. A clear window, in which it stays under 1 just above the plasmon, is looked for only where the plasmon lies under 5 eV.", "The absorption of a small sphere of it in water has no strong, clear peak between 0.5 and 5 eV, but rises to 68 μm² per μm³ by 5 eV. The sphere's plasmon needs ε₁ near −3.5 and a small ε₂.", "From 6.07 eV to 6.94 eV, ε₁ is negative for one polarisation and positive for another, and that is the widest of several such stretches. But to count as hyperbolic it has to be larger in size than ε₂ in both, and no such range is 0.05 eV wide. Within that stretch it comes nearest at 6.54 eV, where ε is 1.0 + 5.1i across c and −1.0 + 5.2i along c."]}, "run_times": {"this_property": ["r²SCAN single point with independent-particle optics (9 atoms, 432 k-points, 135 bands, k·p interpolation between the k-points): 1.7 min on 4 vCPUs (AMD EPYC)."]}}